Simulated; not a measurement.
{"formula": "LiHf2S4", "space_group": "C2/m", "property": "relaxed structure and formation energy", "method": {"name": "r²SCAN", "program": "dft", "known_error": "On compounds other than oxides and halides in our tests, it missed measured formation enthalpies by 0.06 eV per atom and volumes by 1.6% on average. Its competing phases and elements may have used any of our builds. Put on one zero, their energies agreed within 0.13 meV per atom in nine of ten, but about one magnetic run in fifty ended in another state."}, "notes": ["A learned potential took the relaxation's first steps, and DFT finished it. No distortion of lower symmetry was looked for, except any that an order of spins or orbitals brings, so the crystal may be unstable against one.", "The values with spin–orbit coupling rest on a further run, with no atom moved. All the others leave it out.", "The hull is built from a list of measured and predicted phases of these elements, in the same method. Most of those were relaxed by a learned potential and then loosely by DFT, which in a few left the potential's cell as it was.", "In our tests the cohesive energies of 22 transition metals missed by 0.4 eV per atom on average, and a compound carries its elements' errors in proportion.", "The states at the Fermi level are averaged over about 0.1 eV.", "A label such as S1 counts that element's sites, in the structure's order.", "The formation energy is relative to bcc Li, hcp Hf and orthorhombic S₈."], "structure": {"cell": {"a": 14.019, "b": 3.587, "c": 6.219, "beta": 115.86}, "sites": [["Li", "2a", 0, 0, 0], ["Hf", "4i", 0.2561, 0, 0.2609], ["S", "4i", 0.1289, 0, 0.4577], ["S", "4i", 0.3669, 0, 0.0263]], "relaxed_in": "r²SCAN", "before_relaxation": {"source": "a guess, made by putting other elements into another crystal's structure, and relaxing or resizing it with learned potentials", "space_group": "C2/m", "cell": {"a": 14.065, "b": 3.593, "c": 6.224, "beta": 116.06}, "sites": [["Li", "2a", 0, 0, 0], ["Hf", "4i", 0.2548, 0, 0.2591], ["S", "4i", 0.1295, 0, 0.4576], ["S", "4i", 0.3672, 0, 0.0274]]}}, "values": {"formation_energy_eV_per_atom": -1.77, "energy_above_hull_meV_per_atom": 0, "cohesive_energy_eV_per_atom": 5.5, "band_gap_eV": 0.0, "states_at_fermi_level_per_eV_per_atom": 0.3, "unenhanced_sommerfeld_coefficient_mJ_per_K2_per_mol_of_atoms": 0.7, "density_g_per_cm3": 5.81, "volume_Å3_per_atom": 20.1, "magnetic_order": "none", "formation_energy_with_spin_orbit_eV_per_atom": -1.767, "band_gap_with_spin_orbit_eV": 0.0, "states_at_fermi_level_with_spin_orbit_per_eV_per_atom": 0.3, "dimensions_of_bonding": 3, "is_polar": false, "nearest_neighbours_Å": {"Hf–S": 2.53, "Li–S": 2.62}, "neighbours": {"Li": "6 S (2 at 2.62 and 4 at 2.64 Å) [LiS₆ octahedron, angles 84 to 96°]", "Hf": "6 S at 2.53 to 2.59 Å [HfS₆ octahedron]", "S1": "3 Hf (2 at 2.53 and 1 at 2.57 Å) and 1 Li at 2.62 Å", "S2": "3 Hf (1 at 2.55 and 2 at 2.59 Å) and 2 Li at 2.64 Å"}, "shortest_distances_of_other_pairs_Å": {"Li–Hf": 3.23, "Hf–Hf": 3.54, "Li–Li": 3.59}, "lowest_mixture_of_other_formulas": [{"formula": "LiHf4S8", "space_group": "R-3m", "share_of_atoms": 0.619, "formation_energy_eV_per_atom": -1.789, "structure_is_from": "Alexandria"}, {"formula": "Li2HfS3", "space_group": "C2/m", "share_of_atoms": 0.286, "formation_energy_eV_per_atom": -1.739, "structure_is_from": "Alexandria"}, {"formula": "HfS", "space_group": "P-6m2", "share_of_atoms": 0.095, "formation_energy_eV_per_atom": -1.689, "structure_is_from": "the Materials Project"}], "energy_above_that_mixture_meV_per_atom": -5}, "notes_on_the_results": {"notes": ["Through its 6 S, Li shares faces with 2 Hf, edges with 2 Li, and corners with 12 Hf. Through its 6 S, Hf shares a face with 1 Li, edges with 6 Hf, and corners with 6 Li.", "Another structure of this formula, one built by analogy with a form of LiZr₂S₄, in space group P2/m, lies 4 meV per atom above the crystal, which counts as a tie, and has nearly the same volume.", "The relaxed crystal is itself among the listed phases, one built by analogy with a form of LiTi₂S₄.", "No lower state came from starting with parallel or opposed spins."]}, "run_times": {"relaxation_and_ground_state": ["The learned potential PET-MAD, first guess at the structure, which DFT may not use (7 atoms): 21 s on 4 vCPUs (AMD EPYC).", "r²SCAN single point, 8 runs (7 atoms): from 15 s (64 k-points, spin-polarised) to 38 s (240 k-points, spin-polarised, light settings) on 4 vCPUs (Intel Xeon), summing to 3.0 min.", "r²SCAN single point, 5 runs: from 9 s (14 atoms, 135 k-points, spin-polarised, light settings) to 24 s (14 atoms, 144 k-points, spin-polarised, light settings) on 16 vCPUs (Intel Xeon), summing to 72 s.", "r²SCAN relaxation (7 atoms, 288 k-points, 5 steps): 11 s on 16 vCPUs (Intel Xeon).", "r²SCAN single point with band energies (7 atoms, 384 k-points, bands at 414 k-points): 17 s on 16 vCPUs (Intel Xeon).", "r²SCAN single point with density of states (7 atoms, 135 k-points, 1,080-point k-mesh for the density of states): 15 s on 16 vCPUs (Intel Xeon).", "r²SCAN+SOC single point with density of states (7 atoms, 135 k-points, 1,080-point k-mesh for the density of states): 45 s on 16 vCPUs (Intel Xeon).", "Together these used 56 vCPU-minutes."]}}